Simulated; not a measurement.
{"formula": "La3Ni2B2N3", "space_group": "I4/mmm", "property": "surface energy and work function", "of": {"face": "(0 0 1)", "terminations": ["LaN, with LaN at 2.57 Å and B at 3.99 Å beneath it as cut", "LaN, with B at 1.42 Å beneath it as cut"]}, "method": {"name": "r²SCAN on a slab", "program": "dft", "known_error": "In our r²SCAN tests, work functions were 0.2 eV too low on average and up to 0.7 (37 faces of 16 crystals), and five elements' mean surface energies within 21% of measurement; compounds' are untested."}, "notes": ["The surface stress is rough: in our test on one face of a metal, it went from 0.8 to 1.9 N/m with the mesh and the thickness.", "The slab's two sides differ, so its energy and stress are their means, and any pair of numbers is in the order of the terminations.", "The slab is bare and stoichiometric. A learned potential (PET-OMat) chose its cut and starting positions, from which r²SCAN relaxed it, with its middle held. A reconstruction may have been missed, and no other thickness was tried."], "values": {"mean_surface_energy_J_per_m2": 0.94, "work_function_eV": [1.71, 2.04], "mean_tensile_surface_stress_averaged_over_directions_N_per_m": 3.2, "outer_atoms_move_out_from_slab_middle_A": [{"N": -0.17, "La": -0.05}, {"La": -0.02, "N": 0.07}]}, "structure": {"cell": {"a": 3.761, "c": 19.882}, "sites": [["La", "2a", 0, 0, 0], ["La", "4e", 0, 0, 0.3691], ["Ni", "4d", 0, 0.5, 0.25], ["B", "4e", 0, 0, 0.2006], ["N", "2b", 0, 0, 0.5], ["N", "4e", 0, 0, 0.1279]], "relaxed_in": "r²SCAN", "starting_structure": "a measured one from the Crystallography Open Database", "slab": {"atoms": 20, "thickness_A": 19.9, "surface_cell": {"a": 3.76, "b": 3.76, "gamma": 90.0}}}, "ground_state": {"method": "r²SCAN", "program": "dft", "energy_above_hull_meV_per_atom": 14, "magnetic_order": "none"}, "notes_on_the_results": {"notes": ["The cut breaks 28.3 La–La (3.72 Å) and 14.1 La–N (2.54 to 2.60 Å) bonds per nm², for the two new faces together."]}, "run_times": {"this_property": ["The learned potential PET-OMat, first guess at the structure, which DFT may not use (10 atoms): 9 s on 4 vCPUs (AMD EPYC).", "The learned potential PET-OMat, screening and relaxations of candidate slabs, 3 runs (at most 112 atoms): from 61 s (1 face) to 4.5 min (13 faces) on 16 vCPUs, summing to 6.9 min.", "r²SCAN relaxation in a fixed cell, 5 runs (cell with vacuum): from 21 s (20 atoms, 100 k-points, 6 steps) to 3.3 min (80 atoms, 14 k-points, 8 steps) on 16 vCPUs (AMD EPYC), summing to 8.7 min.", "r²SCAN single point, 10 runs: from 22 s (20 atoms, 225 k-points, cell with vacuum) to 2.6 min (80 atoms, 33 k-points, cell with vacuum) on 16 vCPUs (AMD EPYC), summing to 12 min.", "Together these used 7.5 vCPU-hours.", "These runs were for 5 cuts of its faces together."]}}